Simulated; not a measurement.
{"formula": "ThZrN2Te", "space_group": "P2_1/m", "property": "refractive index and optical absorption", "method": {"name": "r²SCAN by independent particles, moved to HSE06's gap, without excitons, local fields, phonons or spin–orbit coupling", "program": "dft", "known_error": "In our tests on 54 crystals with direct gaps over 1.2 eV, it missed the refractive index measured below the gap by 3% on average, while Abbe numbers were about a quarter too high, and absorption near the edge was often only half the measured."}, "notes": ["If p, d or f levels of Te form a band edge, spin–orbit coupling mixes them, which can brighten a weak or forbidden transition, though not one that parity forbids, and can shrink the spread between polarisations.", "The onsets share the error of HSE06's gap. In our tests on 150 semiconductors to which it gave 1 to 4 eV, HSE06 missed the measured gap by 0.3 eV on average, and was up to about 1 eV too narrow in ionic ones.", "The remaining notes are on the crystal's structure and ground state.", "The gap in r²SCAN is typically 20 to 30% too narrow, by our tests."], "caution": "Some of these results are doubtful; see the notes after them.", "values": {"refractive_index_at_long_wavelengths": 2.84, "electronic_permittivity": 8.08, "refractive_index_at_589_nm": 3.12, "refractive_index_at_589_nm_by_polarisation": {"nearly perpendicular to the bc plane": 2.95, "along b": 3.1, "at 4° from c": 3.3}, "birefringence_at_long_wavelengths": 0.253, "birefringence_at_589_nm": 0.352, "abbe_number": null, "onset_of_direct_absorption_at_1_per_μm_eV": 2.6, "onset_above_band_gap_eV": 0.82, "onset_of_direct_absorption_at_10_per_μm_eV": 3.15, "direct_absorption_at_589_nm_per_μm": 0, "efficiency_of_an_ideal_solar_cell_0.5_μm_thick_by_direct_absorption_percent": 6.5}, "structure": {"cell": {"a": 7.006, "b": 4.138, "c": 7.777, "beta": 110.31}, "sites": [["Th", "2e", 0.176, 0.25, 0.4299], ["Zr", "2e", 0.1317, 0.25, 0.9205], ["N", "2e", 0.9855, 0.25, 0.6298], ["N", "2e", 0.9818, 0.25, 0.1095], ["Te", "2e", 0.5329, 0.25, 0.2356]], "relaxed_in": "r²SCAN", "starting_structure": "a calculated one from the Alexandria database"}, "ground_state": {"method": "r²SCAN", "program": "dft", "energy_above_hull_meV_per_atom": 14, "magnetic_order": "none"}, "notes_on_the_results": {"notes": ["Every transition is moved up by 0.46 eV, which makes the least direct gap 2.53 eV, as in HSE06. The band gap in HSE06 is 1.78 eV, and without phonons nothing is absorbed between the two.", "The transition across r²SCAN's least direct gap, at Γ, is weak: its Kane energy 2|p|²/m is 0.33 eV, as a mean over polarisations. The first transition at that point whose mean Kane energy is 1 eV or more lies 0.43 eV higher.", "Some polarisation reaches 1 per μm at 2.56 eV, and at 3.06 eV all of them do, a spread of 0.51 eV. The first polarisation lies at 47° from c and the last along a, 61° apart.", "Up to 10 eV, the mean ε₂, smoothed by 0.1 eV, has a peak of 13 at 4.1 eV.", "The mean index rises by 0.3122 from 656 to 486 nm, for an Abbe number of 6.8, which doesn't count, since the crystal absorbs at or near those wavelengths.", "Sunlight (AM1.5G) offers 20.2 mA/cm² above the band gap of 1.78 eV, of which a film 500 nm thick on a mirror, with no reflection at its front, absorbs 4.9 by direct transitions. With only the radiative loss of a perfect absorber with that gap, a film's efficiency would be 6.5%. With so indirect a gap a real film also absorbs with a phonon's help, as silicon does, and could be far more efficient.", "Spin–orbit coupling, which is left out, narrows the least direct gap by 0.10 eV, and may move the onsets by as much."]}, "run_times": {"this_property": ["HSE06 single point with band energies (10 atoms, 80 k-points, bands at 5 k-points): 32 s on 16 vCPUs (Intel Xeon).", "r²SCAN single point with independent-particle optics (10 atoms, 80 k-points, 125 bands, k·p interpolation between the k-points): 75 s on 4 vCPUs (Intel Xeon).", "r²SCAN single point with independent-particle optics (10 atoms, 80 k-points, 1 k-point for the optics, 51 empty bands): 22 s on 4 vCPUs (Intel Xeon).", "Together these used 15 vCPU-minutes."]}}